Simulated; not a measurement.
{"formula": "C20H12AgN3O3", "space_group": "P-1", "property": "relaxed structure and formation energy", "method": {"name": "r²SCAN+rVV10", "program": "dft", "known_error": "On molecular and organic crystals with hydrogen in our tests, none with a Hubbard U, it put 14 formation energies 0.1 eV per atom below their measured enthalpies, and made volumes 5% too small, on average. Its competing phases and elements may have used any of our builds. Put on one zero, their energies agreed within 0.13 meV per atom in nine of ten, but about one magnetic run in fifty ended in another state."}, "notes": ["The hull is built from a list of measured and predicted phases of these elements, in the same method. Most of those were relaxed by a learned potential and then loosely by DFT, which in a few left the potential's cell as it was.", "In our tests the cohesive energies of 22 transition metals missed by 0.4 eV per atom on average, and a compound carries its elements' errors in proportion.", "The formation energy leaves out zero-point energy, which matters with so much hydrogen.", "An organic compound can lie far above the hull and still keep, since its bonds change only over high barriers.", "The groups are judged by their atoms' distances, and leave out bonds to metals.", "A label such as C1 counts that element's sites, in the structure's order.", "The formation energy is relative to fcc Ag, graphite, O₂ molecules, N₂ molecules and H₂ molecules.", "Our list of phases has no other structure of this formula, so none was compared.", "r²SCAN+rVV10 puts Cu's and Ag's filled d levels too high, so such a compound's gap is typically 0.6 to 1.1 eV too narrow, and can close."], "structure": {"cell": {"a": 9.224, "b": 9.761, "c": 10.674, "alpha": 113.67, "beta": 95.87, "gamma": 104.85}, "sites": [["Ag", "2i", 0.0853, 0.4975, 0.1926], ["C", "2i", 0.0698, 0.294, 0.5678], ["C", "2i", 0.1208, 0.1824, 0.4739], ["C", "2i", 0.1328, 0.4542, 0.598], ["C", "2i", 0.1341, 0.7131, 0.7121], ["C", "2i", 0.2379, 0.2264, 0.409], ["C", "2i", 0.2508, 0.4997, 0.5323], ["C", "2i", 0.2494, 0.7679, 0.6488], ["C", "2i", 0.3025, 0.3824, 0.4387], ["C", "2i", 0.3023, 0.9292, 0.6794], ["C", "2i", 0.3086, 0.6593, 0.5602], ["C", "2i", 0.3153, 0.2944, 0.1052], ["C", "2i", 0.3499, 0.069, 0.7093], ["C", "2i", 0.3532, 0.3455, 0.8075], ["C", "2i", 0.3755, 0.6286, 0.912], ["C", "2i", 0.3816, 0.1781, 0.0541], ["C", "2i", 0.4034, 0.4541, 0.1528], ["C", "2i", 0.42, 0.7181, 0.2526], ["C", "2i", 0.4228, 0.2316, 0.7524], ["C", "2i", 0.439, 0.5057, 0.8546], ["C", "2i", 0.4631, 0.7832, 0.9553], ["O", "2i", 0.0291, 0.3574, 0.9266], ["O", "2i", 0.1024, 0.8252, 0.0231], ["O", "2i", 0.1442, 0.8539, 0.2381], ["N", "2i", 0.0739, 0.7764, 0.1123], ["N", "2i", 0.0795, 0.5646, 0.6891], ["N", "2i", 0.3363, 0.5688, 0.206], ["H", "2i", 0.0192, 0.7393, 0.3805], ["H", "2i", 0.0712, 0.0583, 0.4477], ["H", "2i", 0.0888, 0.7964, 0.785], ["H", "2i", 0.1948, 0.2652, 0.1103], ["H", "2i", 0.2347, 0.3138, 0.8171], ["H", "2i", 0.2738, 0.135, 0.3343], ["H", "2i", 0.2566, 0.598, 0.9209], ["H", "2i", 0.3119, 0.0561, 0.0199], ["H", "2i", 0.3622, 0.8053, 0.2928], ["H", "2i", 0.3919, 0.4179, 0.3889], ["H", "2i", 0.3983, 0.6964, 0.5112], ["H", "2i", 0.4127, 0.8757, 0.9997]], "relaxed_in": "r²SCAN+rVV10", "before_relaxation": {"source": "a measured one from the Crystallography Open Database", "space_group": "P-1", "cell": {"a": 9.318, "b": 9.854, "c": 10.886, "alpha": 113.66, "beta": 94.63, "gamma": 105.52}, "sites": [["Ag", "2i", 0.0842, 0.4977, 0.1873], ["C", "2i", 0.0687, 0.296, 0.5689], ["C", "2i", 0.1198, 0.187, 0.4767], ["C", "2i", 0.1311, 0.4557, 0.5986], ["C", "2i", 0.1335, 0.7121, 0.7133], ["C", "2i", 0.2356, 0.2317, 0.4117], ["C", "2i", 0.2478, 0.5016, 0.5331], ["C", "2i", 0.2489, 0.7673, 0.6506], ["C", "2i", 0.2991, 0.3856, 0.44], ["C", "2i", 0.3039, 0.9304, 0.6835], ["C", "2i", 0.3062, 0.6611, 0.562], ["C", "2i", 0.3195, 0.2974, 0.1087], ["C", "2i", 0.3529, 0.0676, 0.714], ["C", "2i", 0.3551, 0.3422, 0.8085], ["C", "2i", 0.3735, 0.6225, 0.908], ["C", "2i", 0.3869, 0.1841, 0.0603], ["C", "2i", 0.4057, 0.4565, 0.1536], ["C", "2i", 0.4179, 0.7167, 0.2473], ["C", "2i", 0.4257, 0.2318, 0.7567], ["C", "2i", 0.4386, 0.5019, 0.8536], ["C", "2i", 0.4591, 0.7753, 0.9488], ["O", "2i", 0.0183, 0.3523, 0.9257], ["O", "2i", 0.0981, 0.832, 0.0256], ["O", "2i", 0.145, 0.8574, 0.2327], ["N", "2i", 0.0766, 0.7819, 0.1117], ["N", "2i", 0.0778, 0.5644, 0.6899], ["N", "2i", 0.3361, 0.5687, 0.204], ["H", "2i", 0.0087, 0.7358, 0.3871], ["H", "2i", 0.0763, 0.0795, 0.4563], ["H", "2i", 0.0945, 0.7858, 0.7753], ["H", "2i", 0.2147, 0.2689, 0.1121], ["H", "2i", 0.251, 0.3112, 0.8139], ["H", "2i", 0.2696, 0.1545, 0.3479], ["H", "2i", 0.27, 0.5969, 0.916], ["H", "2i", 0.3292, 0.0774, 0.0326], ["H", "2i", 0.3697, 0.7937, 0.2834], ["H", "2i", 0.3784, 0.4152, 0.3969], ["H", "2i", 0.385, 0.6951, 0.5202], ["H", "2i", 0.414, 0.8552, 0.9837]]}}, "values": {"formation_energy_eV_per_atom": 0.037, "energy_above_hull_meV_per_atom": 374, "cohesive_energy_eV_per_atom": 5.3, "band_gap_eV": 2.14, "gap_is_direct": false, "least_direct_gap_eV": 2.17, "density_g_per_cm3": 1.81, "volume_Å3_per_atom": 10.61, "magnetic_order": "none", "covalent_groups_of_non_metals_per_formula_unit": {"C20H12N2": 1, "NO3": 1}, "dimensions_of_bonding": 1, "is_polar": false, "nearest_neighbours_Å": {"C–H": 1.08, "C–C": 1.21, "O–N": 1.25, "C–N": 1.31, "Ag–N": 2.19}, "neighbours": {"Ag": "2 N at 2.19 and 2.21 Å (140° apart) and 2 O at 2.53 and 2.58 Å [AgN₂O₂, with angles of 67 to 140°; 1 more O at 2.96 Å]", "C1, C2, C5, C8, C10, C11, C13, C14, C15 and C20": "1 H at 1.08 to 1.09 Å and 2 C at 1.37 to 1.41 Å (C–C–C 119 to 121°)", "C3 and C16": "1 N at 1.37 Å and 2 C at 1.41 to 1.42 Å", "C4 and C17": "1 H at 1.08 to 1.09 Å, 1 N at 1.31 to 1.32 Å and 1 C at 1.42 Å (N–C–C 123 to 124°)", "C6, C7, C18 and C19": "3 C at 1.38 to 1.42 Å", "C9 and C12": "2 C (1 at 1.21 and 1 at 1.41 Å) (173 to 178° apart)", "O1": "1 N at 1.28 Å and 2 Ag at 2.53 and 2.58 Å", "O2 and O3": "1 N at 1.25 Å", "N1": "3 O (2 at 1.25 and 1 at 1.28 Å)", "N2 and N3": "2 C at 1.31 to 1.37 Å (119° apart) and 1 Ag at 2.19 to 2.21 Å", "H1, H2, H3, H4, H5, H6, H7, H8, H9, H10, H11 and H12": "1 C at 1.08 to 1.09 Å"}, "lowest_mixture_of_other_formulas": [{"formula": "C", "share_of_atoms": 0.494}, {"formula": "NH3·H2O", "space_group": "Pbca", "share_of_atoms": 0.269, "formation_energy_eV_per_atom": -0.675}, {"formula": "NH4CH2O2N", "space_group": "Ibam", "share_of_atoms": 0.211, "formation_energy_eV_per_atom": -0.731, "structure_is_from": "the Materials Project"}, {"formula": "Ag", "share_of_atoms": 0.026}], "energy_above_that_mixture_meV_per_atom": 374}, "measured": ["Measured at 173 K: a = 9.318 Å, b = 9.854 Å, c = 10.886 Å, α = 113.66°, β = 94.63° and γ = 105.52° (Bosch et al., CrystEngComm, 2011; COD 7206576). The relaxed volume is 4.0% smaller. In the measured cell, the relaxed fractional coordinates put every atom but H within 0.10 Å of its measured place, and every H within 0.22 Å. A measured place of H is often rough, above all where it was found with X-rays, which hardly see H and put it too near the atom that it is bonded to."], "notes_on_the_results": {"notes": ["DFT reaches this structure both by itself and after a learned potential has taken the relaxation's first steps. No distortion of lower symmetry was looked for, except any that an order of spins or orbitals brings, so the crystal may be unstable against one.", "The strongest bonds, judged by their lengths, form chains, and the shortest contact between those is H–H at 2.14 Å. Between atoms other than H it is C–O at 3.17 Å.", "No moments survive from a start with parallel spins.", "The band gap is indirect, from a point near k = (0.5, 0.21, −0.5) to the zone-boundary point k = (0.5, −0.5, 0.5). At their nearest, the two edges' k-points lie 0.22 Å⁻¹ apart. The least direct gap lies at the zone-boundary point k = (0.5, −0.5, 0.5). Here k is in the reciprocal axes of the conventional cell."]}, "run_times": {"relaxation_and_ground_state": ["The learned potential PET-MAD, first guess at the structure, which DFT may not use (78 atoms): 67 s on 4 vCPUs (AMD EPYC).", "r²SCAN+rVV10 single point, 2 runs (78 atoms, 12 k-points, spin-polarised): 21 to 22 s each on 16 vCPUs (AMD EPYC).", "r²SCAN+rVV10 relaxation, 5 runs (78 atoms): from 16 s (12 k-points, 2 steps) to 77 s (12 k-points, 15 steps) on 16 vCPUs (AMD EPYC), summing to 3.3 min.", "r²SCAN+rVV10 single point with band energies, 3 runs (78 atoms, 12 k-points): from 16 s (bands at 15 k-points) to 47 s (bands at 84 k-points) on 16 vCPUs (AMD EPYC), summing to 97 s.", "Together these used 94 vCPU-minutes."]}}